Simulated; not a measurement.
{"formula": "NaCa2LaS4", "space_group": "P2/m", "property": "effective masses", "method": {"name": "r²SCAN without spin–orbit coupling or phonons, as the bare bands' conductivity masses, averaged over each edge's carriers at 300 K", "program": "The DFT code and BoltzTraP2 26.3.1", "known_error": "In our tests against HSE06 with spin–orbit coupling, r²SCAN's mean masses were 8% off for the electrons of 12 semiconductors and 13% off for the holes of nine, which were mostly too light."}, "notes": ["A carrier's mass is the harmonic mean over directions.", "The distance to the next band is the least at one k-point, among the states within 0.1 eV of the edge.", "The remaining notes are on the crystal's structure and ground state.", "The gap in r²SCAN is typically 20 to 30% too narrow, by our tests."], "structure": {"cell": {"a": 6.992, "b": 4.12, "c": 7.067, "beta": 108.66}, "sites": [["Na", "1a", 0, 0, 0], ["Ca", "1f", 0, 0.5, 0.5], ["Ca", "1g", 0.5, 0, 0.5], ["La", "1e", 0.5, 0.5, 0], ["S", "2m", 0.25, 0, 0.7461], ["S", "2n", 0.2595, 0.5, 0.2599]], "relaxed_in": "r²SCAN", "starting_structure": "a calculated one from the Alexandria database"}, "values": {"electron_mass_mₑ": 0.55, "electron_masses_by_direction_mₑ": {"along [101]": 0.37, "along b": 0.39, "along [10−1]": 4.0}, "electron_density_of_states_mass_mₑ": 0.8, "effective_density_of_conduction_states_at_300_K_per_cm3": 1.8e+19, "conduction_bottom_at": "Γ", "distance_to_the_next_conduction_band_eV": 1.56, "hole_mass_mₑ": 1.4, "hole_masses_by_direction_mₑ": {"at 11° from [101]": 0.76, "at 10° from [10−1]": 2.0, "along b": 2.5}, "hole_density_of_states_mass_mₑ": 1.9, "effective_density_of_valence_states_at_300_K_per_cm3": 6.5e+19, "valence_top_at": "Γ", "distance_to_the_next_valence_band_eV": 0.0}, "ground_state": {"method": "r²SCAN", "program": "dft", "energy_above_hull_meV_per_atom": 23, "magnetic_order": "none"}, "run_times": {"this_property": ["r²SCAN single point with band energies, 2 runs (8 atoms, 54 k-points): 9 s (bands at 10 k-points) and 14 s (bands at 78 k-points) on 4 vCPUs (Intel Xeon).", "r²SCAN single point with band energies, 4 runs (8 atoms, 54 k-points): from 6 s (bands at 283 k-points) to 15 s (bands at 320 k-points) on 16 vCPUs, summing to 38 s.", "BoltzTraP2, band interpolation and Boltzmann transport (8 atoms, 4 bands, 600 irreducible k-points): 23 s on 4 vCPUs (AMD EPYC).", "Together these used 13 vCPU-minutes."]}}